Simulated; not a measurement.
{"material": "amorphous Si₈₀B₂₀ oxynitride with 40% N", "nominal_atomic_percent": {"B": 7.74, "N": 24.52, "O": 36.77, "Si": 30.97}, "how_its_cells_were_made": "The learned potential PET-MAD-S 1.6 cooled 6 melts of about 99 atoms (starting temperature 3900 to 4400 K) at 110 to 120 K/ps, with its pressure corrected to DFT's, to 45% of their starting temperature, and then to 300 K in a few ps. VASP, in r²SCAN+rVV10 without spin, then relaxed each glass's atoms and volume at 0 K. Springs kept the hot anions from pairing. So fast a quench leaves more disorder than a real glass has, and the composition may really crystallise or unmix.", "cell": "Number 4 of 6. One cell's values scatter about the glass's.", "atoms_in_the_cell": {"B": 8, "N": 24, "O": 36, "Si": 30}, "structure": {"method": "A learned potential's quench, last relaxed in r²SCAN+rVV10 by our DFT code.", "cubic_cell_side_angstrom": 10.675, "positions_angstrom": {"B": [[9.87, 7.8, 1.6], [7.16, 8.5, 9.34], [10.58, 0.18, 8.99], [7.98, 2.03, 1.13], [4.64, 5.48, 2.04], [4.02, 1.5, 9.21], [0.83, 7.02, 6.65], [3.89, 7.06, 3.88]], "N": [[4.73, 0.3, 9.73], [0.42, 8.1, 7.55], [4.0, 5.73, 3.29], [5.06, 6.58, 1.19], [4.77, 6.79, 6.94], [3.7, 5.78, 9.27], [4.24, 2.81, 9.84], [2.66, 10.34, 1.03], [9.5, 10.43, 7.9], [6.54, 2.19, 0.88], [5.56, 9.73, 1.33], [9.08, 2.96, 1.18], [1.24, 1.54, 1.38], [1.07, 5.8, 3.05], [6.07, 9.03, 8.25], [1.6, 2.21, 5.98], [2.07, 4.34, 5.03], [8.42, 7.9, 8.71], [1.24, 10.16, 9.28], [9.64, 7.47, 3.0], [3.16, 8.34, 8.02], [8.09, 0.6, 1.47], [10.13, 0.35, 10.37], [0.39, 4.34, 0.83]], "O": [[8.01, 7.45, 5.13], [4.21, 9.44, 6.01], [4.47, 8.19, 3.53], [9.17, 8.82, 1.0], [4.63, 4.22, 1.47], [8.99, 5.89, 7.18], [6.84, 5.22, 5.89], [3.24, 1.34, 8.09], [3.88, 8.33, 10.44], [6.77, 7.78, 10.47], [8.92, 5.49, 10.03], [0.07, 7.08, 0.85], [1.72, 10.3, 6.74], [0.2, 4.11, 7.19], [6.94, 1.05, 8.12], [8.42, 9.72, 3.76], [4.31, 1.55, 1.61], [6.49, 1.04, 3.36], [7.8, 0.53, 5.74], [9.59, 3.22, 9.33], [0.28, 6.9, 5.43], [7.04, 7.73, 2.56], [8.99, 2.28, 7.04], [1.86, 6.18, 7.09], [7.54, 9.96, 9.89], [2.58, 3.83, 7.94], [3.53, 10.6, 3.57], [6.79, 5.75, 8.5], [6.06, 9.63, 4.57], [2.83, 7.03, 4.76], [2.74, 2.21, 3.41], [0.26, 2.92, 3.43], [9.27, 5.27, 4.57], [2.47, 6.25, 0.82], [5.04, 4.16, 7.56], [0.56, 1.6, 8.25]], "Si": [[6.09, 7.99, 1.28], [8.29, 0.85, 7.21], [10.42, 6.32, 3.99], [6.2, 10.56, 8.97], [1.62, 2.78, 4.36], [10.18, 2.87, 7.92], [1.88, 1.15, 7.22], [2.46, 5.59, 4.03], [8.19, 8.13, 3.63], [9.58, 4.12, 10.66], [1.19, 0.21, 0.25], [4.97, 2.81, 0.77], [3.28, 6.67, 7.84], [8.28, 5.92, 5.69], [9.6, 8.76, 7.92], [0.12, 2.81, 1.78], [8.33, 6.17, 8.67], [1.75, 9.22, 7.97], [4.13, 9.85, 0.31], [7.24, 10.67, 4.35], [1.7, 3.88, 6.6], [1.02, 5.84, 1.34], [4.74, 8.52, 7.26], [4.46, 9.59, 4.39], [5.87, 5.5, 7.18], [3.8, 6.73, 0.05], [8.81, 10.27, 0.38], [6.35, 0.62, 1.76], [2.88, 0.96, 2.3], [3.93, 4.13, 8.77]]}}, "density": {"method": "The volume that VASP's r²SCAN+rVV10 gave after the learned potential's quench.", "known_error": "It was 4% from the measured density (root mean square) in 45 oxide glasses and dense films.", "g_per_cm3": 2.51}, "thermal_conductivity": {"method": "Calculated by the harmonic theory of Allen and Feldman, in r²SCAN+rVV10 without spin, by our plane-wave PAW DFT code. That relaxed the cell's atoms again at its volume, to 0.003 eV/Å, and found its force constants by perturbation theory, at 500 eV and Γ. They were interpolated to 4×4×4 wavevectors, with the long-ranged forces of the Born charges. A mode's diffusivity sums its couplings to the others by the heat flux, and we gave that sum's delta function a Gaussian's standard deviation of 1.8 meV, which is four spacings of the lower half of the modes. The modes have Bose–Einstein statistics, and the structure is frozen at every temperature. Anharmonicity, the long free paths of sound waves, any electrons' heat and a film's interfaces are left out.", "known_error": "It usually reads low, and it failed its check on films. For about 55 bulk oxide glasses at room temperature, it gave a median 0.8 of the measured value, and 0.65 to 1.1 for eight in ten. About a quarter of those were measured as diffusivities, which we multiplied by our own heat capacities. For 19 oxide and nitride films the median was 0.8 too, but that range was 0.5 to 1.6, and it predicted the changes between one laboratory's films no better than assuming none. In–Zn and In–Ga–Zn oxides read 0.45 to 0.75, and no oxide of Hf or Zr could be checked. Other temperatures are nearly unchecked, and the cold values can be much lower still, as Si₃N₄'s was at 100 K.", "at_300_k_w_per_m_k": 1.09, "along_x_y_and_z_at_300_k_w_per_m_k": [1.04, 1.02, 1.2], "by_temperature_w_per_m_k": {"100 K": 0.438, "150 K": 0.672, "200 K": 0.85, "250 K": 0.983, "300 K": 1.09, "400 K": 1.23, "500 K": 1.32, "600 K": 1.38}}, "dielectric_response": {"method": "Perturbation theory in r²SCAN+rVV10 by our DFT code, on a shifted 2×2×2 mesh, with the ions' part from the harmonic modes at Γ. One soft mode can dominate that part in a cell.", "known_error": "These weren't themselves checked against measurements. In 356 oxide cells both constants were a median 2% above those of a method in VASP, whose static constant erred by about 25% against measured oxides. That one was 1.6 to 1.8 times too high for five of nine films with much La or Zr, and only 0.4 to 0.6 of the four highest measured constants, those of Nb₂O₅, SrTa₂O₆, LaLuO₃ and a bismuth borate.", "electronic_dielectric_constant": 2.85, "static_dielectric_constant": 5.73, "mean_born_charges_e": {"B": 2.21, "N": -2.1, "O": -1.8, "Si": 3.25}}, "run_times": ["r²SCAN+rVV10 relaxation, perturbation theory with a field and Allen–Feldman sums in our DFT code (98 atoms): 354 s on 16 vCPUs (AMD EPYC)."]}